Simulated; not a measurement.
{"formula": "Ni4Pd5", "space_group": "Immm", "property": "band gap", "method": {"name": "HSE06, without phonons or spin–orbit coupling", "program": "dft", "known_error": "In our tests HSE06 closed several narrow gaps, of up to 0.3 eV, and an optical one of 0.75 eV. A zero can also be false where the real crystal has a lower symmetry."}, "notes": ["The remaining notes are on the crystal's structure and ground state.", "r²SCAN can give a metal moments that are too large, or that the real one lacks, and can choose the wrong order."], "structure": {"cell": {"a": 2.711, "b": 8.082, "c": 10.902}, "sites": [["Ni", "8l", 0, 0.3265, 0.3345], ["Pd", "2a", 0, 0, 0], ["Pd", "4g", 0, 0.331, 0], ["Pd", "4i", 0, 0, 0.3164]], "relaxed_in": "r²SCAN", "starting_structure": "a calculated one from the Alexandria database"}, "values": {"band_gap_eV": 0.0}, "ground_state": {"method": "r²SCAN", "program": "dft", "energy_above_hull_meV_per_atom": 30, "band_gap_eV": 0.0, "magnetic_order": "ferromagnetic"}, "notes_on_the_results": {"notes": ["Neither spin has a gap at the Fermi level in HSE06."]}, "run_times": {"this_property": ["HSE06 single point with band energies (9 atoms, 144 k-points, bands at 12 k-points, spin-polarised): 9.0 min on 16 vCPUs (AMD EPYC).", "HSE06 single point (9 atoms, 144 k-points, spin-polarised): 6.3 min on 16 vCPUs (AMD EPYC).", "Together these used 4.1 vCPU-hours."]}}